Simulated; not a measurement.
{"formula": "IrZnGa2", "space_group": "Cmcm", "property": "Mössbauer parameters", "of": {"nucleus": "193Ir"}, "method": {"name": "r²SCAN", "program": "dft", "known_error": "These runs use's own PAW data, which differ from the ground state's."}, "notes": ["Spin–orbit coupling is left out, which can move the gradients at and beside Ir. In our tests it moved some heavy elements' by next to nothing, and Bi's in Bi₂Se₃ by over half."], "caution": "The crystal's structure or ground state is in some doubt; see the notes after the results.", "structure": {"cell": {"a": 3.097, "b": 9.484, "c": 8.234}, "sites": [["Ir", "4c", 0, 0.2384, 0.25], ["Zn", "4c", 0, 0.9625, 0.25], ["Ga", "8f", 0, 0.3657, 0.5325]], "relaxed_in": "r²SCAN", "starting_structure": "a calculated one from the Alexandria database"}, "values": {"sites": {"Ir": {"isomer_shift_mm_per_s": -0.44, "quadrupole_splitting_mm_per_s": 3.35, "Vzz_1e21_V_per_m2": 20.7, "asymmetry": 0.57, "Vzz_axis": "along a"}}}, "ground_state": {"method": "r²SCAN", "program": "dft", "energy_above_hull_meV_per_atom": 96, "magnetic_order": "none"}, "notes_on_the_results": {"notes": ["The parameters are for atoms at rest. Velocities are for the γ ray of 73 keV. The splitting has the sign of eQVzz, for the ground level's tabulated quadrupole moment Q of +751 mb (Stone, IAEA, INDC(NDS)-0833, 2021).", "By Löwdin's projections in the DFT code, Ir's d orbitals hold 8.21 electrons, and dxy + dx²−y² − (dxz + dyz)/2 − dz² is +0.13, with z along the axis of Vzz. These counts move charge from anions to cations, so they compare only between sites with like neighbours, and to about 0.03 electron. A positive imbalance makes Vzz more positive, but uneven p orbitals, which aren't counted, often outweigh it.", "The isomer shift is against Ir metal, from the density at the nucleus by a straight line that is fitted to the measured shifts of 7 sites. So few sites make the known error itself unsure, and five of them are complex ions, which we calculated in salts of our own choice.", "The remaining notes are on the crystal's structure and ground state.", "The crystal lies 96 meV per atom above another structure of this formula, one from our own calculations in space group P4_2/mnm."]}, "run_times": {"this_property": ["r²SCAN single point with electric field gradients (8 atoms, 3,402 k-points): 2.3 min on 4 vCPUs (Intel Xeon).", "r²SCAN single point with electric field gradients on a coarser k-mesh as a check (8 atoms, 1,500 k-points): 33 s on 4 vCPUs (Intel Xeon).", "r²SCAN single point (8 atoms, 800 k-points): 34 s on 4 vCPUs (AMD EPYC).", "Together these used 14 vCPU-minutes."]}}